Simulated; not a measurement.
{"formula": "Bi2NiUO8", "space_group": "Cmmm", "property": "orbital make-up of the electronic states", "method": {"name": "r²SCAN+U (U = 2.4 eV on Ni and 1 eV on uranium), with Löwdin's projections of the states", "program": "dft", "known_error": "We haven't tested it with a U on an f shell, and without a U another choice of orbitals often changes a share by 10 to 60% of itself, and typically moves a centre by 0.1 eV, or by 0.3 for an early metal's d and 0.7 for a metal's p."}, "notes": ["The DFT code projects the states on free atoms' orbitals, made orthogonal by Löwdin's method, and our own script averages over energy, so counts and shares are approximate.", "A shell's centre is the mean energy of the middle 80% of its filled states, over all its element's atoms, and its marks are the means around their 10% and 90% points. Its count includes its share of the bonds, so a formally empty shell has one too.", "What a shell has below the lowest energy that is counted, as in the 2s bands of N, O and F, is left out, so its count can be short.", "Energies are from the Fermi level, and states are counted down to −12 eV, or −17 for Bi 6s. A shell may have gaps between its marks, so its centre is a mean and needn't be a level. Weight in a distant band can pull a mark far out, and the centre too.", "The U lowers the filled states of the shell that it acts on and raises the empty ones, so these figures depend on its size.", "In reality the 5f states of U are much changed by spin–orbit coupling and by correlation, which are left out, so their figures are only a rough guide.", "Densities of states are of both spins, and are converged to about 5%, except beside narrow peaks and in dips. Those at the Fermi level are averaged over about 0.1 eV, so beside a steep edge they take in its tail.", "The rest of the states lies in shells that aren't named, such as most elements' outer s, or in no orbital, as between the atoms. Most metals' empty p shells aren't projected on, so their neighbours' counts and shares take in part of that weight.", "The d shell of U is wide enough to take in part of the neighbours' states, so its weight in the filled states and at the Fermi level can be too high.", "These states are calculated without spin–orbit coupling, which would split Bi 6p.", "The remaining notes are on the crystal's structure and ground state.", "r²SCAN+U can choose the wrong magnetic order, or give one to a crystal that really has none."], "caution": "The crystal's structure or ground state is in some doubt; see the notes after the results.", "structure": {"cell": {"a": 6.991, "b": 7.092, "c": 6.787}, "sites": [["Bi", "4k", 0, 0, 0.2374], ["Ni", "2b", 0.5, 0, 0], ["U", "2c", 0.5, 0, 0.5], ["O", "4g", 0.2093, 0, 0], ["O", "4h", 0.1939, 0, 0.5], ["O", "8n", 0, 0.3168, 0.2637]], "relaxed_in": "r²SCAN+U (U = 2.4 eV on Ni and 1 eV on uranium)", "starting_structure": "a calculated one from the Alexandria database"}, "values": {"filled_shells": {"Bi 6s": {"electrons_per_atom": 1.5, "centre_eV": -8.94, "lower_mark_eV": -11.0, "upper_mark_eV": -0.8}, "Bi 6p": {"electrons_per_atom": 1.1, "centre_eV": -5.07, "lower_mark_eV": -6.3, "upper_mark_eV": -3.0}, "Ni 3d": {"electrons_per_atom": 8.2, "centre_eV": -3.75, "lower_mark_eV": -5.9, "upper_mark_eV": -1.9}, "U 6d": {"electrons_per_atom": 1.7, "centre_eV": -4.66, "lower_mark_eV": -6.5, "upper_mark_eV": -2.8}, "U 5f": {"electrons_per_atom": 2.4, "centre_eV": -3.08, "lower_mark_eV": -5.0, "upper_mark_eV": -1.1}, "O 2p": {"electrons_per_atom": 4.8, "centre_eV": -3.51, "lower_mark_eV": -6.0, "upper_mark_eV": -1.8}}, "states_at_the_fermi_level_per_eV_per_atom": 0.15, "mean_states_per_eV_per_atom_in_ranges_from_the_fermi_level": {"−1.5 to 0 eV": 0.14, "−0.3 to 0 eV": 0.14, "0 to 0.3 eV": 0.17, "0 to 1.5 eV": 0.23}, "shares_at_the_fermi_level_percent": {"O 2p": 53, "Bi 6s": 23, "U 5f": 17, "U 6d": 2, "Ni 3d": 1, "Bi 6p": 1, "the rest": 4}, "states_at_the_fermi_level_per_eV_per_atom_of_its_element": {"Bi 6s": 0.21, "Bi 6p": 0.008, "Ni 3d": 0.017, "U 6d": 0.028, "U 5f": 0.31, "O 2p": 0.12}}, "ground_state": {"method": "r²SCAN+U", "program": "dft", "energy_above_hull_meV_per_atom": 113, "magnetic_order": "antiferromagnetic", "kind_of_order_is_decided_in_this_method": false}, "notes_on_the_results": {"notes": ["Within 1.5 eV of the Fermi level the density of states, per eV and atom and averaged over about 0.1 eV, is highest (0.88) at +1.15 eV. It stays above half of that from +1.02 to +1.23 eV. Within 1.5 eV of the Fermi level it is lowest (0.017) at −1.25 eV.", "The remaining notes are on the crystal's structure and ground state.", "The magnetic order is undecided, since the lowest states are too close to rank with confidence.", "The electrons with a U may settle in several states, and this is the lowest that a search found in this cell.", "The crystal comes out as a metal with its U, which suits insulators: a U favours moments, and an order of charges or orbitals that would open a gap can be missed."]}, "run_times": {"this_property": ["r²SCAN+U single point with density of states (24 atoms, 150 k-points, 10×10×10 k-mesh for the density of states, spin-polarised): 2.5 min on 16 vCPUs (Intel Xeon)."]}}